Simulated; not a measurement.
{"stack_from_the_bottom_up": "Ir(111) | 4 atomic planes of Re(0001) | Ir(111)", "subject": "The electrical resistance and the adhesion of a thin crystalline layer between two conductors, as at the floor of a via in a chip's wiring.", "series": ["Conductors on both sides of 4 atomic planes of Re(0001) (what changes is the conductor, and with it the match of the lattices)", "Liners between two crystals of Ir(111) (what changes is the liner, which is one sheet, a film of about 1 nm, or a few such films)"], "method": {"structure": "Plane-wave PAW r²SCAN in our DFT code, at 0 K, with a smooth cutoff centred on 570 eV and no spin–orbit coupling. The slab has 56 atoms and 26 Å², with vacuum beyond it and a dipole correction. Its crystals share one plane lattice, at which each bulk was relaxed along the normal. Each lead's outer planes keep that bulk's spacing, and the upper ones move as one block. The rest was relaxed with 28 k-points in the plane and 0.2 eV of Gaussian smearing, without spin.", "search": "The learned potentials PET-MAD-XS and PET-MAD proposed forms, in 360 relaxations and short anneals. Those varied each crystal's translation and twin, and the number of each lead's atoms at its face (by whole formula units), which come from or go to its bulk. 2 of 2 independent searches ended within 0.01 J/m² of PET-MAD's lowest. r²SCAN relaxed 6 forms, and the lowest that kept both leads' crystals whole is given. The faces, their terminations and orientation, and the repeat were chosen, and not searched. The interfaces were kept sharp, so mixing and reaction weren't tried.", "resistance": "Landauer transmission at zero bias between two semi-infinite perfect crystals, from plane-wave PAW DFT in our DFT code, in r²SCAN, PBEsol, LAK (the meta-GGA of Lebeda, Aschebrock and Kümmel) and PBEsol+SOC (with spin–orbit coupling), all on one structure. The junction's potential comes from a slab of 96 atoms, with about 15 Å or more of each crystal, k-points that span 38 Å or more, a Gaussian smearing of 0.1 eV and no search for lower electronic states. Each crystal's potential comes from a bulk run of its own. The plane waves fade out smoothly around 570 eV in r²SCAN, 330 eV in PBEsol, 570 eV in LAK and 330 eV in PBEsol+SOC. The conductance per area, G, is averaged over the electrons' energies at 300 K, with the atoms at rest, and is summed over 202 inequivalent k-points in r²SCAN, on a fixed mesh of 20×20. With G₁ and G₂ the perfect crystals' ballistic conductances, the specific resistance is 1/G − (1/G₁ + 1/G₂)/2, a formula that takes the arriving electrons' directions to be randomised. 1 fΩ m² is 10⁻¹⁵ Ω m².", "adhesion": "The work of adhesion parts two materials. A bare lead is left with a perfect, pure face, for which any atoms come from or go to its bulk, and a film stays on its other side. The stack has the same layers from both ends, so only its upper side was parted. Each half keeps the stack's plane lattice, and was shaken and relaxed by r²SCAN, with no search for reconstructions. The energies are single points with 66 k-points and 0.15 eV of smearing, extrapolated to none, each with a search for lower electronic states, which tries other magnetic orders in r²SCAN only. PBEsol and RPBE use r²SCAN's structures, scaled evenly to their own mean volume of the two leads."}, "checks_and_errors": {"resistance": "This method missed its lab check. On sharp joins of 27 pairs of elemental metals, the main method differed from the resistances measured in cold, mostly sputtered multilayers by a factor of 1.8 on average, with 16 too high, and several off by over threefold. A magnet counted by a quarter of the sum of its two spins' resistances. Without the 4 pairs that mix most in those samples the mean factor was 1.6. Where two pairs' measurements differ by over 75%, it ordered them rightly 83% of the time. Through a layer of h-BN it was many orders of magnitude under the one measurement, whose transferred sheet may not have been in clean contact. We found no usable measurement for a conducting liner, a residue or a compound's join. As a second code, SIESTA with TBtrans repeated 88 of our smaller junctions in PBEsol, on the same structures and by the same formula. Of those, 53 had a liner or residue, and 81 were drawn at random. It gave no result on 2 more. It hadn't finished 2 more. Our DFT code's whole resistance differed from SIESTA's by a median 1.9%, and by at most 17%.", "adhesion": "Works of adhesion missed our lab check, on 12 similar pairs, nearly all with Cu. Clean cells at 0 K differed from the measurements, most of which were made hot, by 99% of their size on average (10 too high).", "our_tests_of_these_stacks": "In 12 stacks, longer leads with refined k-points moved the resistance by under 4%, but by 9% through graphene. In eight, denser k-points moved the work by under 1%. Relaxing 4 Å more of each lead moved the work by up to 3%, and the resistance by up to 4% in six joins and by 5, 9 and 21% through three crystalline films. In 11 such stacks drawn at random, a search of twice the effort from another seed found a form over 0.01 J/m² lower once, by 0.08 J/m². The match matters more: Mo(001) | TiN(001) | Mo(001) had about three times the resistance and twice the adhesion with Mo[100] along TiN[110], atom for atom, as with their cube axes aligned, at 8:9 cells.", "limits": "The film has no vacancies or grain boundaries, and its atoms are at rest, so it lacks a real film's own resistivity, and its resistance needn't rise with its thickness. A real liner is often amorphous, off its formula or oxidised. A small repeat has no widely spaced misfit dislocations, and fixes the crystals' orientation and strain."}, "layers_in_r²SCAN": {"lower Ir": {"crystal": "fcc", "surface_cells": 4, "principal_strains_in_the_plane_percent": [0.5, 0.5], "strain_along_the_normal_percent": -0.2}, "Re": {"crystal": "hcp", "surface_cells": 4, "principal_strains_in_the_plane_percent": [-1.0, -1.0], "height_from_its_lowest_atom_to_its_highest_A": 6.7, "mean_and_largest_distance_of_an_atom_from_its_crystal's_site_A": [0.01, 0.02], "least_angle_between_its_closest_rows_and_those_of_the_crystal_below_deg": 0}, "upper Ir": {"crystal": "fcc", "surface_cells": 4, "principal_strains_in_the_plane_percent": [0.5, 0.5], "strain_along_the_normal_percent": -0.2, "least_angle_between_its_closest_rows_and_those_of_the_crystal_below_deg": 0, "orientation": "the lower lead's"}, "atoms_added_to_the_lower_and_the_upper_lead's_perfect_face": [0, 0]}, "resistance": {"by_method": {"r²SCAN": {"specific_resistance_fOhm_m2": 1.03, "conductance_per_fOhm_m2": 0.6376, "perfect_crystal's_ballistic_conductance_per_fOhm_m2": 1.86, "percent_of_channels_reflected": 65.7, "change_in_the_resistance_on_every_other_k_point_percent": 0.3}, "PBEsol": {"specific_resistance_fOhm_m2": 0.967, "conductance_per_fOhm_m2": 0.6676, "perfect_crystal's_ballistic_conductance_per_fOhm_m2": 1.88, "percent_of_channels_reflected": 64.5, "change_in_the_resistance_on_every_other_k_point_percent": 0.1}, "LAK": {"specific_resistance_fOhm_m2": 1.14, "conductance_per_fOhm_m2": 0.5928, "perfect_crystal's_ballistic_conductance_per_fOhm_m2": 1.83, "percent_of_channels_reflected": 67.6, "change_in_the_resistance_on_every_other_k_point_percent": -0.1}, "PBEsol+SOC": {"specific_resistance_fOhm_m2": 1.27, "conductance_per_fOhm_m2": 0.5486, "perfect_crystal's_ballistic_conductance_per_fOhm_m2": 1.8, "percent_of_channels_reflected": 69.5, "change_in_the_resistance_on_every_other_k_point_percent": 1.8}}, "range_across_methods_as_percent_of_their_mean": 27.3, "what_it_adds_to_a_via_of_10_by_10_nm_in_r²SCAN_ohm": 10.3}, "adhesion": {"Re | upper Ir": {"work_of_adhesion_J_m2": {"r²SCAN": 6.12, "PBEsol": 6.46, "RPBE": 5.28}, "work_functions_of_the_parted_faces_in_r²SCAN_eV": {"lower half": 5.05, "upper half": 5.55}}}, "with_copper_for_comparison": {"Cu(111) | 4 atomic planes of Re(0001) | Cu(111)": {"specific_resistance_fOhm_m2": {"r²SCAN": 2.4, "PBEsol": 2.28, "LAK": 2.63}, "work_of_adhesion_J_m2": {"r²SCAN": 3.29, "PBEsol": 3.54, "RPBE": 2.59}}}, "bonds_and_charges_in_r²SCAN": {"lower Ir | Re": {"spacing_of_the_two_first_layers_A": 2.16, "their_ranges_of_heights_A": [0.0, 0.0], "pairs_of_the_two_materials": {"Ir-Re": {"shortest_A": 2.68, "within_3.43_A": {"per_nm2": 46.4, "mean_A": 2.68}}}, "atoms_at_the_interface": {"lower Ir": {"Ir": {"atoms": 4, "mean_bader_charge_e": -0.24}}, "Re": {"Re": {"atoms": 4, "mean_bader_charge_e": 0.24}}}}, "Re | upper Ir": {"spacing_of_the_two_first_layers_A": 2.16, "their_ranges_of_heights_A": [0.0, 0.0], "pairs_of_the_two_materials": {"Re-Ir": {"shortest_A": 2.68, "within_3.43_A": {"per_nm2": 46.4, "mean_A": 2.68}}}, "atoms_at_the_interface": {"Re": {"Re": {"atoms": 4, "mean_bader_charge_e": 0.24}}, "upper Ir": {"Ir": {"atoms": 4, "mean_bader_charge_e": -0.24}}}}, "the leads' deeper relaxed planes": {"lower Ir": {"Ir": {"atoms": 8, "mean_bader_charge_e": -0.01}}, "upper Ir": {"Ir": {"atoms": 8, "mean_bader_charge_e": -0.01}}}, "net_bader_charge_e_per_nm2": {"lower Ir": -4.0, "Re": 7.9, "upper Ir": -4.0}}, "structure": {"about": "The relaxed slab. Its first 8 atoms and its next 8 are perfect crystal, which the lower and the upper lead continue.", "cell_A": [[5.4639, 0.0, 0.0], [-2.732, 4.7319, 0.0], [0.0, 0.0, 42.0]], "atoms_A": [["Ir", 0.0, 3.155, 8.714], ["Ir", 1.366, 0.789, 8.714], ["Ir", 2.732, 3.155, 8.714], ["Ir", 4.098, 0.789, 8.714], ["Ir", -1.366, 3.943, 6.5], ["Ir", 0.0, 1.577, 6.5], ["Ir", 1.366, 3.943, 6.5], ["Ir", 2.732, 1.577, 6.5], ["Ir", 1.367, 3.943, 33.098], ["Ir", 2.733, 1.577, 33.098], ["Ir", -1.365, 3.943, 33.098], ["Ir", 0.001, 1.577, 33.098], ["Ir", 2.733, 3.154, 35.312], ["Ir", 4.099, 0.788, 35.312], ["Ir", 0.001, 3.154, 35.312], ["Ir", 1.367, 0.788, 35.312], ["Ir", 4.098, 0.786, 15.392], ["Ir", 2.732, 3.152, 15.392], ["Ir", 1.366, 0.786, 15.392], ["Ir", 0.0, 3.152, 15.392], ["Ir", 2.732, 1.577, 13.121], ["Ir", 1.366, 3.943, 13.121], ["Ir", 0.0, 1.577, 13.121], ["Ir", -1.366, 3.943, 13.121], ["Ir", 1.367, 2.366, 10.908], ["Ir", 2.733, 0.0, 10.908], ["Ir", -1.365, 2.366, 10.908], ["Ir", 0.001, 0.0, 10.908], ["Re", 0.002, 1.575, 17.555], ["Re", 2.734, 1.575, 17.555], ["Re", 1.368, 3.941, 17.555], ["Re", -1.364, 3.941, 17.555], ["Re", 4.098, 0.786, 19.783], ["Re", 1.366, 0.786, 19.783], ["Re", 0.0, 3.152, 19.783], ["Re", 2.732, 3.152, 19.783], ["Re", 0.002, 1.579, 22.03], ["Re", 2.733, 1.579, 22.03], ["Re", 1.368, 3.945, 22.03], ["Re", -1.364, 3.945, 22.03], ["Re", 4.097, 0.791, 24.257], ["Re", 1.365, 0.791, 24.257], ["Re", -0.001, 3.157, 24.257], ["Re", 2.731, 3.157, 24.257], ["Ir", 0.001, 1.579, 26.421], ["Ir", -1.365, 3.945, 26.421], ["Ir", 2.733, 1.579, 26.421], ["Ir", 1.367, 3.945, 26.421], ["Ir", 1.368, 0.788, 28.691], ["Ir", 0.002, 3.154, 28.691], ["Ir", 4.1, 0.788, 28.691], ["Ir", 2.734, 3.154, 28.691], ["Ir", 2.732, -0.001, 30.904], ["Ir", 1.366, 2.365, 30.904], ["Ir", 0.0, -0.001, 30.904], ["Ir", -1.366, 2.365, 30.904]]}, "run_times": ["r²SCAN relaxation of a bulk crystal, in our DFT code (1 atoms): 6 s on 8 vCPUs (AMD EPYC).", "r²SCAN relaxation of a bulk crystal, in our DFT code (2 atoms): 11 s on 16 vCPUs (Intel Xeon).", "r²SCAN relaxation of the bulk crystals on their common plane lattice, in our DFT code (1 atoms): 47 s on 16 vCPUs (Intel Xeon).", "search for the stack's forms with the learned potentials PET-MAD-XS and PET-MAD, 2 runs (56 atoms): 219 to 306 s each on 16 vCPUs (AMD EPYC).", "r²SCAN relaxation of the stack, in our DFT code, 6 runs (56 atoms): 423 to 1,512 s each on 16 vCPUs (AMD EPYC, Intel Xeon).", "r²SCAN single point, in our DFT code, 3 runs (20 to 56 atoms): 586 to 2,066 s each on 16 vCPUs (AMD EPYC, Intel Xeon).", "r²SCAN relaxation of one of the parted halves, in our DFT code, 2 runs (20 to 36 atoms): 142 to 250 s each on 16 vCPUs (Intel Xeon).", "PBEsol relaxation of a bulk crystal, in our DFT code (1 atoms): 5 s on 8 vCPUs (AMD EPYC).", "PBEsol single point, in our DFT code, 3 runs (20 to 56 atoms): 166 to 1,719 s each on 16 vCPUs (AMD EPYC, Intel Xeon).", "RPBE relaxation of a bulk crystal, in our DFT code (1 atoms): 5 s on 8 vCPUs (AMD EPYC).", "RPBE single point, in our DFT code, 3 runs (20 to 56 atoms): 357 to 1,003 s each on 16 vCPUs (Intel Xeon).", "r²SCAN transmission in our DFT code (96 atoms): 868 s on 32 vCPUs (Intel Xeon).", "PBEsol transmission in our DFT code (96 atoms): 371 s on 32 vCPUs (AMD EPYC).", "LAK transmission in our DFT code (96 atoms): 1,351 s on 32 vCPUs (Intel Xeon).", "PBEsol+SOC transmission in our DFT code (96 atoms): 135 s on one H100."]}